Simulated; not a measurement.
{"formula": "FeSi", "space_group": "Pm-3m", "property": "Seebeck coefficient against doping and temperature", "of": {"carriers": "electrons"}, "method": {"name": "Boltzmann equation at a constant relaxation time, on r²SCAN's bands with spin–orbit coupling", "program": "The DFT code and BoltzTraP2 26.3.1", "known_error": "In our tests on six undoped semimetals at 300 K, it had the wrong sign in four, and missed the measured coefficients by 9 to 177 μV/K. In later tests with the DFT code on ScAs and WSi₂, whose bands overlap by over 1 eV, it had the right signs, and missed their small coefficients by up to 7 μV/K. Our only test on a doped crystal whose bands overlap by over 0.1 eV in r²SCAN was Cu₃SbSe₄, which is really a semiconductor, and there it missed measured coefficients by up to 340 μV/K."}, "notes": ["BoltzTraP2 interpolated the bands from 629 k-points that symmetry leaves distinct, and misses further points near the edges by about 6 meV.", "Each mass is that of one parabolic band with as many electrons and the same conductivity or Seebeck coefficient. Those are of the electrons alone, and count the undoped crystal's own among them.", "While one sign of carrier conducts, the coefficient depends on how the relaxation time changes with energy, and not on its length. The second set of values has scattering in proportion to the density of states, which in doped crystals missed measurements by more, nearly always falling short, and sometimes had the wrong sign. Among undoped semimetals it had the measured sign in CoSi, NbP, NbAs, TaAs and ScAs, but on r²SCAN's bands not in Fe₂VAl.", "Doping only moves the Fermi level in the static crystal's bands, which is crude at 10²¹ per cm³. Phonon drag and polarons are left out, and whether the crystal can be so doped or so heated isn't calculated.", "The remaining notes are on the crystal's structure and ground state.", "r²SCAN puts the magnetic metals Cr, Fe and Co too low in energy beside many of their compounds, so one that has been made can seem unstable, most of all where that element is among its competing phases."], "caution": "Some of these results are doubtful; see the notes after them.", "values": {"net_doping_per_cm3": [1e+18, 1e+19, 1e+20, 1e+21], "seebeck_coefficient_microvolt_per_K": {"300 K": [17, 17, 14, -18], "600 K": [21, 21, 19, -7], "900 K": [22, 22, 20, 2]}, "seebeck_coefficient_with_scattering_by_density_of_states_microvolt_per_K": {"300 K": [41, 42, 48, 103], "600 K": [54, 55, 57, 82], "900 K": [58, 58, 59, 75]}, "conductivity_over_relaxation_time_1e18_per_ohm_m_s": {"300 K": [110, 110, 110, 110], "600 K": [140, 140, 140, 130], "900 K": [160, 160, 160, 160]}, "undoped_seebeck_coefficient_microvolt_per_K": {"300 K": 17, "600 K": 21, "900 K": 22}, "undoped_seebeck_coefficient_with_scattering_by_density_of_states_microvolt_per_K": {"300 K": 41, "600 K": 54, "900 K": 58}, "undoped_conductivity_over_relaxation_time_1e18_per_ohm_m_s": {"300 K": 110, "600 K": 140, "900 K": 160}, "undoped_carriers_of_each_sign_per_cm3": {"300 K": 3.1e+20, "600 K": 5.5e+20, "900 K": 8.7e+20}, "fermi_level_above_the_conduction_band_bottom_eV": {"300 K": [0.22, 0.22, 0.23, 0.28], "600 K": [0.18, 0.18, 0.19, 0.24], "900 K": [0.14, 0.14, 0.15, 0.19]}, "conductivity_mass_in_electron_masses": {"300 K": [0.15, 0.15, 0.17, 0.37], "600 K": [0.3, 0.3, 0.32, 0.48], "900 K": [0.52, 0.52, 0.53, 0.65]}, "seebeck_mass_in_electron_masses": {"300 K": [0.81, 0.82, 0.93, 2.2], "600 K": [1.5, 1.5, 1.6, 2.4], "900 K": [2.3, 2.3, 2.4, 2.9]}, "highest_power_factor_over_relaxation_time_1e10_W_per_m_K2_s": {"300 K": 3.3, "600 K": 0.61}, "doping_at_that_power_factor_per_cm3": {"300 K": 1e+21, "600 K": 1e+21}, "seebeck_coefficient_at_that_power_factor_microvolt_per_K": {"300 K": -18, "600 K": -7}, "overlap_of_these_bands_eV": 0.33}, "structure": {"cell": {"a": 2.727}, "sites": [["Fe", "1a", 0, 0, 0], ["Si", "1b", 0.5, 0.5, 0.5]], "relaxed_in": "r²SCAN", "starting_structure": "a calculated one from the Materials Cloud three-dimensional crystals database, as copied in the data set Massive Atomic Diversity"}, "ground_state": {"method": "r²SCAN", "program": "dft", "energy_above_hull_meV_per_atom": 7, "magnetic_order": "none"}, "notes_on_the_results": {"notes": ["The undoped crystal's own electrons and holes change the coefficient by 10 μV/K or more up to 10²¹ per cm³ at 300 K, up to 10²¹ at 600 K and up to 10²¹ at 900 K, and the second set's often at heavier doping and lower temperature too. Those values, of which some even have their sign reversed, hang on the overlap, and on giving electrons and holes the same relaxation time.", "The bands have an overlap of 0.33 eV, against an overlap of 0.33 eV without spin–orbit coupling. A narrow gap or an overlap can change much with the method, and these results with it.", "Within 0.3 eV of their bottom, the conduction bands have minima at a point near k = (0.43, 0.42, 0.42) (8 valleys) and at M (3 valleys, 0.27 eV higher). Here k is in the reciprocal axes of the conventional cell. Valleys with a barrier of under 15 meV between them count as one.", "If the real crystal has a gap, even HSE06 may leave it too narrow or closed, since the structure was relaxed without one, which can move the bonds that set it.", "The undoped values hang on the overlap, and the coefficient above all on the assumption that electrons and holes have the same relaxation time.", "The highest power factor is sought among the dopings of 10¹⁷ to 10²¹ per cm³ that give the coefficient the carriers' own sign, and leave the Fermi level within 0.5 eV of the overlap. At 300 and 600 K it is still rising at one of those limits. At 900 K there is no such doping. At 300 and 600 K its coefficient is under 100 μV/K in size, so the carriers' own conduction of heat would leave a poor thermoelectric.", "The remaining notes are on the crystal's structure and ground state.", "The crystal lies 7 meV per atom above another structure of this formula, one from the Materials Project in space group P2_13."]}, "run_times": {"this_property": ["r²SCAN+SOC single point with band energies, 4 runs (2 atoms, 2,916 k-points): from 7 s (bands at 85 k-points) to 12 s (bands at 186 k-points) on 4 vCPUs, summing to 40 s.", "BoltzTraP2, band interpolation and Boltzmann transport (2 atoms, 5 bands, 629 irreducible k-points): 74 s on 4 vCPUs (AMD EPYC).", "BoltzTraP2, band interpolation and search for valleys (2 atoms, 5 bands, 629 irreducible k-points): 75 s on 4 vCPUs (AMD EPYC).", "Together these used 13 vCPU-minutes."]}}